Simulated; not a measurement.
{"formula": "MgGa2O4", "space_group": "Cm", "property": "Bader charges", "method": {"name": "r²SCAN, with Bader's analysis of the density", "program": "our DFT code", "known_error": "In our tests on over 100 crystals, our DFT code's and VASP's mean charges of an element differed by 0.01 e in the median, and by about 0.3 e at most, in perchlorates, where our DFT code's match a calculation with all the electrons."}, "notes": ["Sites are numbered by element in the order of the structure's list, and are given only where an element's atoms differ by 0.05 e or more.", "A Bader charge is not an oxidation state: in a salt it's usually smaller, and in an alloy it also counts how the atoms share the space.", "Our own script averages the atoms' charges, and gives any maximum of the density on a bond between two like atoms of a non-metal or metalloid to those atoms.", "The remaining notes are on the crystal's structure and ground state.", "The gap in r²SCAN is typically 20 to 30% too narrow, by our tests."], "caution": "The crystal's structure or ground state is in some doubt; see the notes after the results.", "structure": {"cell": {"a": 10.126, "b": 5.892, "c": 19.389, "beta": 99.95}, "sites": [["Mg", "2a", 0, 0, 0], ["Mg", "2a", 0.0271, 0, 0.5907], ["Mg", "2a", 0.1508, 0, 0.4664], ["Mg", "2a", 0.2497, 0, 0.7463], ["Mg", "2a", 0.2758, 0, 0.3418], ["Mg", "2a", 0.4001, 0, 0.2169], ["Mg", "2a", 0.5268, 0, 0.0931], ["Mg", "2a", 0.7783, 0, 0.8422], ["Ga", "2a", 0.0495, 0, 0.1835], ["Ga", "2a", 0.3009, 0, 0.9371], ["Ga", "2a", 0.5017, 0, 0.4983], ["Ga", "2a", 0.5516, 0, 0.6868], ["Ga", "2a", 0.6517, 0, 0.9706], ["Ga", "2a", 0.7518, 0, 0.2516], ["Ga", "2a", 0.8002, 0, 0.433], ["Ga", "2a", 0.9022, 0, 0.7199], ["Ga", "4b", 0.0238, 0.244, 0.8421], ["Ga", "4b", 0.0258, 0.2501, 0.3416], ["Ga", "4b", 0.2751, 0.2472, 0.5904], ["Ga", "4b", 0.2747, 0.2528, 0.093], ["O", "2a", 0.0791, 0, 0.7817], ["O", "2a", 0.0852, 0, 0.2834], ["O", "2a", 0.2159, 0, 0.1511], ["O", "2a", 0.2174, 0, 0.6434], ["O", "2a", 0.3359, 0, 0.0346], ["O", "2a", 0.3372, 0, 0.5315], ["O", "2a", 0.4664, 0, 0.3998], ["O", "2a", 0.4697, 0, 0.9034], ["O", "2a", 0.5843, 0, 0.2834], ["O", "2a", 0.586, 0, 0.7851], ["O", "2a", 0.7162, 0, 0.1538], ["O", "2a", 0.7208, 0, 0.6533], ["O", "2a", 0.8268, 0, 0.0335], ["O", "2a", 0.8352, 0, 0.5338], ["O", "2a", 0.9672, 0, 0.4013], ["O", "2a", 0.9674, 0, 0.8978], ["O", "4b", 0.0969, 0.2435, 0.5315], ["O", "4b", 0.102, 0.2707, 0.0325], ["O", "4b", 0.204, 0.2414, 0.4015], ["O", "4b", 0.2045, 0.2635, 0.904], ["O", "4b", 0.348, 0.2409, 0.2832], ["O", "4b", 0.351, 0.2681, 0.7807], ["O", "4b", 0.4534, 0.2419, 0.1516], ["O", "4b", 0.4552, 0.2638, 0.6536]], "relaxed_in": "r²SCAN", "starting_structure": "a calculated one from the Materials Project"}, "values": {"mean_charges_e": {"Mg": 1.75, "Ga": 1.97, "O": -1.42}, "charges_of_unlike_sites_e": {"Ga1": 1.94, "Ga2": 1.93, "Ga3": 1.94, "Ga4": 1.93, "Ga5": 1.99, "Ga6": 1.94, "Ga7": 1.94, "Ga8": 1.99, "Ga9": 1.99, "Ga10": 1.99, "Ga11": 1.99, "Ga12": 1.99, "O1": -1.43, "O2": -1.39, "O3": -1.39, "O4": -1.48, "O5": -1.39, "O6": -1.4, "O7": -1.39, "O8": -1.34, "O9": -1.39, "O10": -1.39, "O11": -1.4, "O12": -1.34, "O13": -1.43, "O14": -1.39, "O15": -1.39, "O16": -1.49, "O17": -1.45, "O18": -1.48, "O19": -1.45, "O20": -1.39, "O21": -1.45, "O22": -1.49, "O23": -1.45, "O24": -1.39}, "mean_basin_volumes_Å3": {"Mg": 4.5, "Ga": 7.7, "O": 12.8}}, "ground_state": {"method": "r²SCAN", "program": "our DFT code", "energy_above_hull_meV_per_atom": 17, "magnetic_order": "none"}, "notes_on_the_results": {"notes": ["The remaining notes are on the crystal's structure and ground state.", "The crystal lies 17 meV per atom above another structure of this formula, one from OQMD in space group P4_122."]}, "run_times": {"this_property": ["Our DFT code, r²SCAN single point with Bader charges (56 atoms, 100 k-points): 96 s on 16 vCPUs (Intel Xeon)."]}}